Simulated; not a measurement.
{"formula": "ZrRh3", "space_group": "Pm-3m", "property": "the elastic constants, and the bulk, shear and Young's moduli", "method": {"name": "small strains, starting from the crystal as relaxed in revPBE", "program": "our DFT code", "run_in": "revPBE", "as_run": ["Our DFT code strained the relaxed crystal, in revPBE."], "in_general": "The cell is strained slightly along each independent direction, its atoms are relaxed, and the elastic constants are read from the stresses, in the ground state's own method and magnetic order. The moduli are Hill's means for a dense polycrystal at 0 K. They say how a perfect crystal gives at first, and nothing of when it yields or breaks. Our DFT code, VASP or ABINIT gives the forces and stresses, and our own scripts fit the constants to them. Outside our DFT code they also relax the atoms, and they correct VASP's stress for its cutoff."}, "notes": ["Our DFT code strained the relaxed crystal, in revPBE."], "values": {"bulk_modulus_in_GPa": 202, "shear_modulus_in_GPa": 108, "Young's_modulus_in_GPa": 275}, "structure": {"cell": {"a": 3.973}, "sites": [["Zr", "1a", 0, 0, 0], ["Rh", "3c", 0, 0.5, 0.5]], "relaxed_in": "revPBE", "starting_structure": "a measured one from the Crystallography Open Database"}, "notes_on_the_results": {"notes": ["Elastic constants in GPa (atoms relaxed under strains of about 2%): C₁₁ = 304, C₁₂ = 151, C₄₄ = 137.", "A polycrystal, by Hill's mean: bulk modulus 202 GPa, shear modulus 108 GPa, Young's modulus 275 GPa, Poisson's ratio 0.27."]}, "run_times": {"this_calculation": ["Our DFT code, revPBE relaxation in a fixed cell for the elastic constants, 2 runs (4 atoms, 19×19×19 k-mesh, 1 step): 7 to 10 s each on 16 vCPUs."]}}